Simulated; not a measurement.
{"formula": "YTaN2", "space_group": "R-3m", "property": "electric field gradients and quadrupole couplings", "method": {"name": "r²SCAN", "program": "dft", "known_error": "In our tests on 74 crystals, 83 quadrupole couplings of various elements lay typically 10% from the measured ones, and within 25% four times in five, though small ones can be far off."}, "notes": ["The gradients are for atoms at rest. Vzz is the tensor's principal value of largest size. A coupling is the size of eQVzz/h, for the isotope's tabulated quadrupole moment Q (Stone, IAEA, INDC(NDS)-0833, 2021).", "Spin–orbit coupling is left out, which can move the gradients at and beside Ta. In our tests it moved some heavy elements' by next to nothing, and Bi's in Bi₂Se₃ by over half."], "caution": "Some of these results are doubtful; see the notes after them.", "values": {"sites": {"Y": {"Vzz_1e21_V_per_m2": -3.78, "asymmetry": 0.0}, "Ta": {"Vzz_1e21_V_per_m2": -2.74, "asymmetry": 0.0, "isotope": "181Ta", "quadrupole_coupling_size_MHz": 210, "highest_NQR_line_MHz": 45.1}, "N": {"Vzz_1e21_V_per_m2": -0.63, "asymmetry": 0.0, "Vzz_axis": "along c", "isotope": "14N", "quadrupole_coupling_size_MHz": 0.313, "highest_NQR_line_MHz": 0.235}}}, "structure": {"cell": {"a": 3.235, "c": 16.092}, "sites": [["Y", "3a", 0, 0, 0], ["Ta", "3b", 0, 0, 0.5], ["N", "6c", 0, 0, 0.2401]], "relaxed_in": "r²SCAN", "starting_structure": "a calculated one from the Alexandria database"}, "ground_state": {"method": "r²SCAN", "program": "dft", "energy_above_hull_meV_per_atom": 110, "magnetic_order": "none"}, "notes_on_the_results": {"notes": ["By Löwdin's projections, N's p orbital along the axis of Vzz holds 1.43 electrons, and the two across it 1.41 each on average. These counts move charge from anions to cations, so they compare only between sites with like neighbours, and to about 0.03 electron. In our tests an imbalance of under 0.2 electron followed the gradient poorly.", "At Y and Ta, a coarser mesh of k-points may change the gradient by up to a quarter, or by 0.04 × 10²¹ V/m² where it is small.", "The remaining notes are on the crystal's structure and ground state.", "Another structure of this formula, one built by analogy with a form of ScTaN₂, in space group P6_3/mmc, lies 86 meV per atom below the crystal."]}, "run_times": {"this_property": ["r²SCAN single point with electric field gradients (4 atoms, 21,952 k-points): 14 s on 16 vCPUs (AMD EPYC).", "r²SCAN single point with electric field gradients (4 atoms, 8,788 k-points): 20 s on 4 vCPUs (AMD EPYC).", "r²SCAN single point (4 atoms, 5,324 k-points): 20 s on 4 vCPUs (AMD EPYC).", "Together these used 6.4 vCPU-minutes."]}}